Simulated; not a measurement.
{"title": "SiH₂Cl₂(g) + H* → SiHCl₂* + H₂(g), at a surface Ge atom on H-covered Ge(110)", "sort": "exchange with a surface group", "process": "epitaxy on Ge from the vapour, or its doping, pretreatment or contamination", "equation": "SiH₂Cl₂(g) + H* → SiHCl₂* + H₂(g)", "surface": "H-covered Ge(110): unreconstructed. Each dangling bond bears H. The site is a surface Ge atom. In the equation, * marks a group on the surface.", "molecules": ["dichlorosilane"], "series": [{"series": "exchange with a surface group, as the reaction changes (crystal: Ge; face: (110); cover of the other sites: H; at a surface Ge atom)", "what_changes": "the reaction", "here": "SiH₂Cl₂(g) + H* → SiHCl₂* + H₂(g)"}, {"series": "exchange with a surface group, as the crystal changes (reaction: SiH₂Cl₂(g) + H* → SiHCl₂* + H₂(g); face: (110); cover of the other sites: H)", "what_changes": "the crystal", "here": "Ge, at a surface Ge atom"}, {"series": "exchange with a surface group, as the face changes (reaction: SiH₂Cl₂(g) + H* → SiHCl₂* + H₂(g); crystal: Ge; cover of the other sites: H; at a surface Ge atom)", "what_changes": "the face", "here": "(110)"}], "method": {"slab": "The slab has 5 atomic layers, and was built at the bulk's r²SCAN+rVV10 lattice constants. Its lowest layer is held, as is the underside's ending of H. The top's reconstruction and cover were chosen, and weren't tested against others. For this record DFT relaxed all but the 24 held atoms of the slab's 84 (Ge₆₀H₂₄), in a periodic cell of 12.00 by 11.31 Å at 90° (1.36 nm²) that is 27.5 Å high.", "dft": "Plane-wave PAW DFT in our DFT code, with a cutoff of 510 eV (around which the plane waves fade out), a 2×2 mesh of k-points shifted from Γ by 0.5 and 0.5 of a step, Gaussian smearing of 0.02 eV and a dipole correction. Each gas is one molecule in a box, at the same cutoff. Structures were converged on r²SCAN+rVV10's own forces, to 0.03 eV/Å unless a doubt says otherwise, by our optimiser, in which a learned potential only chooses the next point. Each energy is then a single point with a search for lower electronic states, magnetic ones included. The values in HSE06-D3(BJ), rev-vdW-DF2, RPBE and ωB97M-V are such single points on r²SCAN+rVV10's structures, and not those methods' own minima or saddles. RPBE has no dispersion term, so can put a state that dispersion binds, as it does a large adsorbed molecule, far too high.", "search": "Paths were searched with the potential PET-MAD (PET-MAD-S 1.6, learned from r²SCAN without spin), with D3(BJ) added. From 2 choices of reacting atoms it relaxed 112 poses with the bonds half made, tried to climb from 22 of them to saddles, and drove the bonds from 10 other starts, and found 10 paths, repeats included. The choices were of these sorts: the two bonds swap partners; the molecule's Si atom gives one of its own H atoms to the leaving group, and takes the surface's. 3 of the lowest paths were then tried in DFT. The record gives one that runs downhill from the gas if there is one, and otherwise the lowest, preferring those without side reactions. Each saddle has a negative curvature in DFT, and was followed down on both sides. A lower path, or another reaction altogether, may exist. Any barrier between the gas and the path's start wasn't searched for in DFT.", "clusters": "A value “on a cluster” is the slab's in ωB97M-V, plus the named method's less ωB97M-V's on H12Cl2Ge4Si, which is cut from each structure around the reacting atoms, with H on its 7 cut bonds. A gas is its own cluster. Those runs are our DFT code's, all-electron and scalar-relativistic, with the functionals in x2c-TZVPPall with added diffuse functions, and with no counterpoise correction. CCSD(T) is on restricted Hartree–Fock orbitals, with a frozen core and frozen natural orbitals, in x2c-TZVPPall, and MP2 adds the step to x2c-QZVPPall with diffuse functions, without extrapolating. Whatever the cluster leaves out, such as most of a molecule's binding by dispersion, stays the hybrid's. As a test of the cut, the change from r²SCAN+rVV10 to ωB97M-V in the barrier differs by 0.01 eV between cluster and slab, or 0% of that value.", "zero_point_terms": "They are harmonic, from the vibrations of 12 atoms at and around the reacting bonds, with all the others held. Each is for r²SCAN+rVV10's own states, and needn't suit a method whose value is between others.", "warnings": "The optimiser's points go through the program's interface for dynamics, which can warn of a trajectory's energy whenever the search jumps to an unrelated structure. A real change of electronic state at a given structure shows against its single point, and is then listed as a doubt."}, "known_errors": ["This sort of step hasn't been checked against measurements. Where 17 of our saddles' energies from the gas were set against experiments, mostly for small molecules on silicon and metals, r²SCAN+rVV10 was off by 0.38 eV on average (70% of their mean size), and too low in 16. On the same structures the error was 0.30 eV (55%) in rev-vdW-DF2, 0.28 eV (51%) in RPBE.", "In 94 random steps of this kind, a second search with two to four times the tries found a path more than 0.1 eV lower, or one with no barrier, in 6, where barriers averaged 1.0 eV. Six slower ones hadn't ended, and neither search can find a mechanism that wasn't among its routes.", "On our structures, mostly of non-metals, VASP's single points repeated 133 of r²SCAN+rVV10's barriers to 0.008 eV on average (1% of their mean size), and 159 reaction energies to 0.012 eV (1%). A finer k-mesh moved such values by under 0.01 eV on average (under 1%), and by 0.17 eV at most.", "Energies are electronic ones, extrapolated to no smearing, with no zero-point, thermal or entropy terms and no spin–orbit coupling. They hold for this slab and coverage, and the slab's size wasn't varied for this case."], "reacting_bonds": {"site_and_mechanism": "the two bonds swap partners", "bonds_to_form": ["Si85–Ge8", "H88–H83"], "bonds_to_break": ["Si85–H88", "Ge8–H83"]}, "outcome": "One saddle was found on the path.", "values": [{"quantity": "barrier", "definition": "The energy of the saddle less that of the path's start.", "eV": {"r²SCAN+rVV10": 2.12, "CCSD(T) on a cluster": 2.52, "HSE06-D3(BJ)": 2.11, "rev-vdW-DF2": 2.05, "RPBE": 2.35, "ωB97M-V": 2.51}, "agreement": "The slab's 4 methods with dispersion span 0.46 eV, or 22% of r²SCAN+rVV10's value.", "zero_point_term_to_add_eV": {"r²SCAN+rVV10": -0.05}}, {"quantity": "saddle's energy from the gas", "definition": "The energy of the saddle less that of the reactants apart. It's negative where the saddle lies below the gas's level.", "eV": {"r²SCAN+rVV10": 1.89, "CCSD(T) on a cluster": 2.25, "HSE06-D3(BJ)": 1.77, "rev-vdW-DF2": 1.83, "RPBE": 2.48, "ωB97M-V": 2.23}, "agreement": "The slab's 4 methods with dispersion agree on the sign, and span 0.46 eV, or 24% of r²SCAN+rVV10's value. RPBE, without dispersion, has the same sign as r²SCAN+rVV10.", "zero_point_term_to_add_eV": {"r²SCAN+rVV10": -0.04}}, {"quantity": "reverse barrier", "definition": "The energy of the saddle less that of the path's end.", "eV": {"r²SCAN+rVV10": 2.28, "CCSD(T) on a cluster": 2.66, "HSE06-D3(BJ)": 2.34, "rev-vdW-DF2": 2.25, "RPBE": 2.3, "ωB97M-V": 2.61}, "agreement": "The slab's 4 methods with dispersion span 0.36 eV, or 16% of r²SCAN+rVV10's value.", "zero_point_term_to_add_eV": {"r²SCAN+rVV10": 0.05}}, {"quantity": "largest rise", "definition": "Each method's own largest rise from one state to a later one, between the reactants and the products, among the states that it calculated. In r²SCAN+rVV10 it's from the path's start to the saddle.", "eV": {"r²SCAN+rVV10": 2.12, "CCSD(T) on a cluster": 2.52, "HSE06-D3(BJ)": 2.11, "rev-vdW-DF2": 2.05, "RPBE": 2.48, "ωB97M-V": 2.51}, "agreement": "The slab's 4 methods with dispersion span 0.46 eV, or 22% of r²SCAN+rVV10's value.", "zero_point_term_to_add_eV": {"r²SCAN+rVV10": -0.05}}, {"quantity": "adsorption energy", "definition": "The energy of the path's start less that of the reactants apart. It's negative where the gas binds, before it reacts. Only places near the reacting sites were searched.", "eV": {"r²SCAN+rVV10": -0.23, "CCSD(T) on a cluster": -0.27, "HSE06-D3(BJ)": -0.33, "rev-vdW-DF2": -0.22, "RPBE": 0.13, "ωB97M-V": -0.28}, "agreement": "The slab's 4 methods with dispersion agree on the sign, and span 0.11 eV, or 48% of r²SCAN+rVV10's value. RPBE, without dispersion, has the opposite sign to r²SCAN+rVV10.", "zero_point_term_to_add_eV": {"r²SCAN+rVV10": 0.01}}, {"quantity": "reaction energy", "definition": "The energy of the products apart less that of the reactants apart. It's negative where the step releases energy. The surface after was relaxed from this path's end, and may not be in its lowest form.", "eV": {"r²SCAN+rVV10": -0.35, "CCSD(T) on a cluster": -0.36, "HSE06-D3(BJ)": -0.5, "rev-vdW-DF2": -0.38, "RPBE": 0.16, "ωB97M-V": -0.33}, "agreement": "The slab's 4 methods with dispersion agree on the sign, and span 0.17 eV, or 49% of r²SCAN+rVV10's value. RPBE, without dispersion, has the opposite sign to r²SCAN+rVV10.", "zero_point_term_to_add_eV": {"r²SCAN+rVV10": -0.12}}, {"quantity": "reaction energy before anything leaves", "definition": "The energy of the path's end less that of the reactants apart.", "eV": {"r²SCAN+rVV10": -0.39, "CCSD(T) on a cluster": -0.41, "HSE06-D3(BJ)": -0.56, "rev-vdW-DF2": -0.42, "RPBE": 0.18, "ωB97M-V": -0.38}, "agreement": "The slab's 4 methods with dispersion agree on the sign, and span 0.18 eV, or 46% of r²SCAN+rVV10's value. RPBE, without dispersion, has the opposite sign to r²SCAN+rVV10.", "zero_point_term_to_add_eV": {"r²SCAN+rVV10": -0.09}}, {"quantity": "desorption energy of what leaves", "definition": "The energy of the products apart less that of the path's end. It includes the surface's relaxation afterwards, and no barrier to it was searched for.", "eV": {"r²SCAN+rVV10": 0.04, "CCSD(T) on a cluster": 0.05, "HSE06-D3(BJ)": 0.06, "rev-vdW-DF2": 0.05, "RPBE": -0.02, "ωB97M-V": 0.05}, "agreement": "The slab's 4 methods with dispersion agree on the sign, and span 0.02 eV.", "zero_point_term_to_add_eV": {"r²SCAN+rVV10": -0.04}}], "rate_constants": {"about": "log₁₀ of rates in s⁻¹ over one saddle at one site, by harmonic transition-state theory. Each takes its method's energies, and r²SCAN+rVV10's quantum vibrations of the atoms that the zero-point terms cover, with those under 50 cm⁻¹ raised to that. The spread is that of the methods with dispersion. It isn't the whole error, since tunnelling, other paths, anharmonic motion and the other atoms' entropy are left out. None is given where a barrier is too low for the theory, or from a molecule that the method binds by under 3kT. They haven't been checked against measurements, and aren't rates of growth or etching.", "tables": [{"of": "From the gas over the saddle. It's for a free site and an ideal gas at 1 Torr, and holds while adsorbed molecules mostly desorb again. None is given where they would mostly fill the site.", "rates": [{"celsius": 300, "log10_per_second": {"r²SCAN+rVV10": -15.2, "CCSD(T) on a cluster": -18.4, "HSE06-D3(BJ)": -14.2, "rev-vdW-DF2": -14.6, "RPBE": -20.4, "ωB97M-V": -18.2}, "spread_in_decades": 4.2}, {"celsius": 400, "log10_per_second": {"r²SCAN+rVV10": -12.7, "CCSD(T) on a cluster": -15.4, "HSE06-D3(BJ)": -11.8, "rev-vdW-DF2": -12.2, "RPBE": -17.1, "ωB97M-V": -15.2}, "spread_in_decades": 3.6}, {"celsius": 500, "log10_per_second": {"r²SCAN+rVV10": -10.8, "CCSD(T) on a cluster": -13.1, "HSE06-D3(BJ)": -10.0, "rev-vdW-DF2": -10.3, "RPBE": -14.6, "ωB97M-V": -13.0}, "spread_in_decades": 3.1}]}, {"of": "From the path's start over the saddle. The molecule can desorb instead, so this doesn't rank gases by how readily they react.", "rates": [{"celsius": 300, "log10_per_second": {"r²SCAN+rVV10": -6.1, "CCSD(T) on a cluster": -9.6, "HSE06-D3(BJ)": -6.0, "rev-vdW-DF2": -5.5, "RPBE": null, "ωB97M-V": -9.5}, "spread_in_decades": 4.1}, {"celsius": 400, "log10_per_second": {"r²SCAN+rVV10": -3.4, "CCSD(T) on a cluster": -6.4, "HSE06-D3(BJ)": -3.3, "rev-vdW-DF2": -2.8, "RPBE": null, "ωB97M-V": -6.3}, "spread_in_decades": 3.6}, {"celsius": 500, "log10_per_second": {"r²SCAN+rVV10": -1.4, "CCSD(T) on a cluster": -4.0, "HSE06-D3(BJ)": -1.3, "rev-vdW-DF2": -0.9, "RPBE": null, "ωB97M-V": -3.9}, "spread_in_decades": 3.1}]}]}, "states": {"about": "All of these are r²SCAN+rVV10's, unless a key names another method. An atom's number is its place in the cell, and a bonded neighbour is any atom within about 1.3 times the sum of the covalent radii, which at a saddle can be a mere contact. Energies count from the surface before the step, with any arriving gas far away. An imaginary wavenumber is from DFT's curvature along a direction that the optimiser's model gave, so its size is a lower limit. Stiff vibrations are the harmonic ones above 1300 cm⁻¹, of the atoms around the reacting bonds alone. Bader's charges are left out where their basins were doubtful, and on a slab with covalent bonds between like atoms, where their signs can mislead. Löwdin's are on another scale, and are too positive by the electrons that their orbitals miss, as their mean shows. A slab's gap and edges are those of the whole thin slab at its k-points, surface states and underside included, so they aren't the material's own. Those points omit Γ, so they can overstate even the slab's gap, and serve only to compare states. Where a molecule has no bound empty level, its LUMO is a state of its box. The dipole is the whole cell's, and is positive where its positive end is on top.", "in_order": [{"state": "the surface before the step", "is": "a minimum", "lengths_Å": {"Ge8–H83": 1.54}, "stiff_vibrations_per_cm": [2039, 2039, 2045], "bonded_neighbours_Å": {"Ge8": "H83 1.54, Ge5 2.43, Ge4 2.43, Ge20 2.44", "H83": "Ge8 1.54"}, "loewdin_charges_e": {"Ge8": 0.09, "H83": -0.02, "mean of all atoms": 0.03}, "gap_eV": {"r²SCAN+rVV10": 2.12, "HSE06-D3(BJ)": 2.48}, "band_edges_from_the_vacuum_eV": {"r²SCAN+rVV10": {"highest_filled": -4.96, "lowest_empty": -2.84}, "HSE06-D3(BJ)": {"highest_filled": -5.13, "lowest_empty": -2.65}}, "dipole_e_Å": 0.01}, {"state": "the arriving gas", "is": "a molecule of SiH₂Cl₂", "lengths_Å": {"Si85–H88": 1.47}, "stiff_vibrations_per_cm": [2268, 2280], "bonded_neighbours_Å": {"Si85": "H88 1.47, H89 1.47, Cl86 2.04, Cl87 2.04", "H88": "Si85 1.47"}, "loewdin_charges_e": {"Si85": 0.97, "H88": -0.08, "mean of all atoms": 0.07}, "homo_lumo_gap_eV": {"r²SCAN+rVV10": 7.38, "HSE06-D3(BJ)": 8.03}}, {"state": "the path's start", "is": "a minimum", "energy_eV": -0.23, "lengths_Å": {"Si85–Ge8": 4.02, "H88–H83": 2.62, "Si85–H88": 1.47, "Ge8–H83": 1.54}, "stiff_vibrations_per_cm": [2027, 2046, 2053, 2259, 2275], "bonded_neighbours_Å": {"Ge8": "H83 1.54, Ge4 2.43, Ge5 2.43, Ge20 2.44", "H83": "Ge8 1.54", "Si85": "H88 1.47, H89 1.47, Cl86 2.04, Cl87 2.05", "H88": "Si85 1.47"}, "loewdin_charges_e": {"Ge8": 0.1, "H83": -0.05, "Si85": 0.95, "H88": -0.08, "mean of all atoms": 0.03}, "gap_eV": {"r²SCAN+rVV10": 2.12, "HSE06-D3(BJ)": 2.48}, "dipole_e_Å": -0.16}, {"state": "the saddle", "is": "a saddle", "energy_eV": 1.89, "lengths_Å": {"Si85–Ge8": 2.78, "H88–H83": 1.17, "Si85–H88": 1.64, "Ge8–H83": 1.88}, "angles_deg": {"H88–Si85–Ge8": 83, "H83–Ge8–Si85": 34, "Si85–H88–H83": 67, "Ge8–H83–H88": 173}, "imaginary_wavenumber_per_cm": 1098, "stiff_vibrations_per_cm": [1587, 1733, 2069, 2072, 2260], "bonded_neighbours_Å": {"Ge8": "H83 1.88, Ge4 2.44, Ge5 2.44, Ge20 2.47, Si85 2.78", "H83": "Si85 1.61, Ge8 1.88", "Si85": "H89 1.47, H83 1.61, H88 1.64, Cl86 2.06, Cl87 2.12, Ge8 2.78", "H88": "Si85 1.64"}, "loewdin_charges_e": {"Ge8": -0.01, "H83": 0.09, "Si85": 0.9, "H88": -0.1, "mean of all atoms": 0.03}, "gap_eV": {"r²SCAN+rVV10": 2.08, "HSE06-D3(BJ)": 2.44}, "dipole_e_Å": -0.28}, {"state": "the path's end", "is": "a minimum", "energy_eV": -0.39, "lengths_Å": {"Si85–Ge8": 2.4, "H88–H83": 0.74, "Si85–H88": 4.37, "Ge8–H83": 5.82}, "stiff_vibrations_per_cm": [2049, 2053, 2248, 4401], "bonded_neighbours_Å": {"Ge8": "Si85 2.40, Ge5 2.44, Ge4 2.44, Ge20 2.45", "H83": "H88 0.74", "Si85": "H89 1.48, Cl86 2.06, Cl87 2.06, Ge8 2.40", "H88": "H83 0.74"}, "loewdin_charges_e": {"Ge8": -0.06, "H83": 0.02, "Si85": 0.81, "H88": 0.05, "mean of all atoms": 0.03}, "gap_eV": {"r²SCAN+rVV10": 2.11, "HSE06-D3(BJ)": 2.46}, "dipole_e_Å": -0.19}, {"state": "the surface after the step", "is": "a minimum", "lengths_Å": {"Si85–Ge8": 2.4}, "stiff_vibrations_per_cm": [2049, 2051, 2241], "bonded_neighbours_Å": {"Ge8": "Si85 2.40, Ge4 2.44, Ge5 2.44, Ge20 2.45", "Si85": "H89 1.48, Cl86 2.06, Cl87 2.06, Ge8 2.40"}, "loewdin_charges_e": {"Ge8": -0.06, "Si85": 0.81, "mean of all atoms": 0.03}, "gap_eV": {"r²SCAN+rVV10": 2.11, "HSE06-D3(BJ)": 2.46}, "band_edges_from_the_vacuum_eV": {"r²SCAN+rVV10": {"highest_filled": -5.24, "lowest_empty": -3.13}, "HSE06-D3(BJ)": {"highest_filled": -5.42, "lowest_empty": -2.96}}, "dipole_e_Å": -0.2}, {"state": "the leaving gas", "is": "a molecule of H₂", "lengths_Å": {"H88–H83": 0.74}, "stiff_vibrations_per_cm": [4431], "bonded_neighbours_Å": {"H83": "H88 0.74", "H88": "H83 0.74"}, "loewdin_charges_e": {"H83": 0.04, "H88": 0.04, "mean of all atoms": 0.04}, "homo_lumo_gap_eV": {"r²SCAN+rVV10": 10.91, "HSE06-D3(BJ)": 11.49}}]}, "structures": {"about": "Positions in Å of the reacting groups and the atoms that hold them, with the vacuum along +z. The slab is periodic in its plane, so two bonded atoms may be printed a cell apart. The minima and saddles are r²SCAN+rVV10's.", "the path's start": "Ge4 1.99 4.25 15.20; Ge5 6.00 4.27 15.20; Ge8 3.99 5.64 15.18; Ge20 4.00 7.07 13.21; H83 3.97 6.58 16.41; Si85 5.06 6.11 19.02; Cl86 5.99 6.14 20.84; Cl87 3.87 4.46 18.88; H88 4.22 7.32 18.91; H89 6.09 6.04 17.98", "the saddle": "Ge4 1.97 4.23 15.20; Ge5 6.03 4.23 15.20; Ge8 4.00 5.59 15.23; Ge20 4.00 7.06 13.24; H83 3.91 7.16 16.25; Si85 4.09 6.70 17.78; Cl86 2.45 7.36 18.84; Cl87 4.03 4.68 18.42; H88 3.97 8.11 16.94; H89 5.48 7.04 18.10", "the path's end": "Ge4 1.99 4.26 15.20; Ge5 6.01 4.26 15.20; Ge8 4.00 5.64 15.23; Ge20 4.00 7.08 13.25; H83 2.50 10.12 18.63; Si85 4.00 6.77 17.34; Cl86 2.32 6.22 18.41; Cl87 5.65 6.20 18.42; H88 2.81 10.59 19.12; H89 4.00 8.25 17.32"}, "run_times": ["relaxations with the learned potential PET-MAD and D3(BJ) (84 atoms): 24 s on 8 vCPUs (AMD EPYC).", "search for the step's paths with the learned potential PET-MAD and D3(BJ) (89 atoms): 1,730 s on 16 vCPUs (Intel Xeon).", "r²SCAN+rVV10 relaxation in our DFT code, with the learned potential PET-MAD choosing the steps, 4 runs (84 to 89 atoms): 66 to 210 s each on 16 vCPUs (AMD EPYC, Intel Xeon).", "r²SCAN+rVV10 single point in our DFT code, with a search for lower electronic states, 7 runs (84 to 89 atoms): 117 to 446 s each on 16 vCPUs (AMD EPYC, Intel Xeon, Intel Xeon 6975P-C).", "r²SCAN+rVV10 relaxation of a molecule in our DFT code, with the learned potential PET-MAD choosing the steps, 2 runs (2 to 5 atoms): 17 to 24 s each on 8 vCPUs (AMD EPYC, Intel Xeon).", "r²SCAN+rVV10 single point of a molecule in our DFT code, with a search for lower electronic states, 2 runs (2 to 5 atoms): 21 to 35 s each on 8 vCPUs (AMD EPYC, Intel Xeon).", "r²SCAN+rVV10 search for saddles and their ends in our DFT code, with the learned potential PET-MAD choosing the steps (89 atoms): 2,347 s on 16 vCPUs (AMD EPYC).", "rev-vdW-DF2 single point of a molecule in our DFT code, with a search for lower electronic states, 2 runs (2 to 5 atoms): 11 to 20 s each on 8 vCPUs (AMD EPYC, Intel Xeon).", "RPBE single point of a molecule in our DFT code, with a search for lower electronic states, 2 runs (2 to 5 atoms): 6 to 7 s each on 8 vCPUs (AMD EPYC, Intel Xeon).", "HSE06-D3(BJ) single point of a molecule in our DFT code, with a search for lower electronic states, 2 runs (2 to 5 atoms): 13 to 16 s each on 8 vCPUs (AMD EPYC, Intel Xeon).", "ωB97M-V single point of a molecule in our DFT code, with a search for lower electronic states, 2 runs (2 to 5 atoms): 41 to 42 s each on 8 vCPUs (AMD EPYC, Intel Xeon).", "rev-vdW-DF2 single point in our DFT code, with a search for lower electronic states (84 atoms): 66 s on 16 vCPUs (AMD EPYC).", "RPBE single point in our DFT code, with a search for lower electronic states (84 atoms): 137 s on 16 vCPUs (Intel Xeon).", "HSE06-D3(BJ) single point in our DFT code, with a search for lower electronic states (84 atoms): 19 s on one H200.", "ωB97M-V single point in our DFT code, with a search for lower electronic states (84 atoms): 58 s on one H200.", "rev-vdW-DF2 single points on 4 structures in our DFT code, with a search for lower electronic states (89 atoms): 361 s on 16 vCPUs (AMD EPYC).", "RPBE single points on 4 structures in our DFT code, with a search for lower electronic states (89 atoms): 434 s on 16 vCPUs (AMD EPYC).", "HSE06-D3(BJ) single points on 4 structures in our DFT code, with a search for lower electronic states (89 atoms): 95 s on one H100.", "ωB97M-V single points on 4 structures in our DFT code, with a search for lower electronic states (89 atoms): 253 s on one H100.", "r²SCAN+rVV10 force constants by finite differences in our DFT code, 5 runs (84 to 89 atoms): 658 to 2,726 s each on 16 vCPUs (AMD EPYC, Intel Xeon, Intel Xeon 6975P-C).", "r²SCAN+rVV10 force constants by finite differences in our DFT code, 2 runs (2 to 5 atoms): 47 to 58 s each on 8 vCPUs (AMD EPYC, Intel Xeon).", "single points of a molecule or a capped cluster in HSE06-D3(BJ), ωB97M-V, r²SCAN+rVV10, in a triple-zeta basis, in our DFT code, 7 runs (2 to 19 atoms): 3 to 83 s each on 8 vCPUs (AMD EPYC, Intel Xeon).", "CCSD(T) of a molecule or a capped cluster in a triple-zeta basis, with MP2 in a quadruple-zeta one, in our DFT code (14 atoms): 47 s on 16 vCPUs (AMD EPYC).", "CCSD(T) of a molecule or a capped cluster in a triple-zeta basis, with MP2 in a quadruple-zeta one, in our DFT code, 2 runs (2 to 5 atoms): 5 to 8 s each on 8 vCPUs (AMD EPYC, Intel Xeon).", "CCSD(T) of a molecule or a capped cluster in a triple-zeta basis, with MP2 in a quadruple-zeta one, in our DFT code, 4 runs (17 to 19 atoms): 108 to 190 s each on 32 vCPUs (AMD EPYC, Intel Xeon)."]}